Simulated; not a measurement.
{"formula": "AuBr", "space_group": "I4_1/amd", "property": "orbital make-up of the electronic states", "method": {"name": "r²SCAN+rVV10, with Löwdin's projections of the states", "program": "our DFT code", "known_error": "In our tests on 61 crystals, our DFT code and VASP agreed within 0.05 eV on a centre and 1 point on a share nine times in ten, but another choice of orbitals often changes a share by 10 to 60% of itself, and typically moves a centre by 0.1 eV, or by 0.3 for an early metal's d and 0.7 for a metal's p."}, "notes": ["Our DFT code projects the states on free atoms' orbitals, made orthogonal by Löwdin's method, and our own script averages over energy, so counts and shares are approximate.", "A shell's centre is the mean energy of the middle 80% of its filled states, over all its element's atoms, and its marks are the means around their 10% and 90% points. Its count includes its share of the bonds, so a formally empty shell has one too.", "Energies are from the valence-band top, and states are counted down to −12 eV, or −17 for Br 4p. A shell may have gaps between its marks, so its centre is a mean and needn't be a level. Weight in a distant band can pull a mark far out, and the centre too.", "The shares of the highest filled and the lowest empty state are means over any states that are degenerate with them. Those within 0.3 eV can differ, since a flatter band nearby can outweigh that state.", "These states are calculated without spin–orbit coupling, which would split Au 5d and Br 4p.", "The remaining notes are on the crystal's structure and ground state.", "A real form can lie above another if it is made at high pressure or temperature. DFT can also misrank two forms, as r²SCAN puts rutile above anatase, and hcp Co above bcc.", "In our tests on compounds of Rh, Ir, Pd, Pt or Au with oxygen or a halogen, the gap in r²SCAN+rVV10 was typically 30 to 50% narrower than HSE06's, which may itself be too wide.", "With spin–orbit coupling a gap in r²SCAN+rVV10 is usually too narrow, so it needn't be nearer the real one than the gap without."], "caution": "Some of these results are doubtful; see the notes after them.", "structure": {"origin_choice": 2, "cell": {"a": 6.946, "c": 9.143}, "sites": [["Au", "8c", 0, 0, 0], ["Br", "8e", 0, 0.25, 0.1848]], "relaxed_in": "r²SCAN+rVV10", "starting_structure": "a measured one from the Crystallography Open Database"}, "values": {"filled_shells": {"Au 5d": {"electrons_per_atom": 9.7, "centre_eV": -2.77, "lower_mark_eV": -4.7, "upper_mark_eV": -1.3}, "Br 4p": {"electrons_per_atom": 5.3, "centre_eV": -3.46, "lower_mark_eV": -6.0, "upper_mark_eV": -1.0}}, "shares_within_0.3_eV_of_the_valence_band_top_percent": {"Au 5d": 52, "Br 4p": 28, "the rest": 19}, "shares_within_0.3_eV_of_the_conduction_band_bottom_percent": {"Br 4p": 15, "Au 5d": 11, "the rest": 74}, "shares_of_the_highest_filled_state_percent": {"Au 5d": 56, "Br 4p": 24, "the rest": 20}, "shares_of_the_lowest_empty_state_percent": {"Br 4p": 1, "the rest": 99}}, "ground_state": {"method": "r²SCAN+rVV10", "program": "our DFT code", "energy_above_hull_meV_per_atom": 34, "magnetic_order": "none"}, "notes_on_the_results": {"notes": ["The rest of the states lies in shells that aren't named, such as most elements' outer s, or in no orbital, as between the atoms. At the conduction-band bottom it is so large that the named shells are a poor description. Most metals' empty p shells aren't projected on, so their neighbours' counts and shares take in part of that weight.", "The remaining notes are on the crystal's structure and ground state.", "Another structure of this formula, a measured one (COD 1510610) in space group P4_2/ncm, lies 25 meV per atom below the crystal."]}, "run_times": {"this_property": ["Our DFT code, r²SCAN+rVV10 single point with density of states (8 atoms, 5×5×5 k-mesh, 11×11×11 k-mesh for the density of states): 13 s on 16 vCPUs (AMD EPYC)."]}}